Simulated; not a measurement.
{"formula": "K3AgF6", "space_group": "P2_1/c", "property": "relaxed structure and formation energy", "method": {"name": "r²SCAN", "program": "dft", "known_error": "On oxides and halides in our tests, it missed measured formation enthalpies by 0.07 eV per atom and volumes by 1% on average. Its competing phases and elements may have used any of our builds. Put on one zero, their energies agreed within 0.13 meV per atom in nine of ten, but about one magnetic run in fifty ended in another state."}, "notes": ["The hull is built from a list of measured and predicted phases of these elements, in the same method. Most of those were relaxed by a learned potential and then loosely by DFT, which in a few left the potential's cell as it was.", "In our tests the cohesive energies of 22 transition metals missed by 0.4 eV per atom on average, and a compound carries its elements' errors in proportion.", "A label such as K1 counts that element's sites, in the structure's order.", "The formation energy is relative to bcc K, fcc Ag and F₂ molecules.", "Our list of phases has no other structure of this formula, so none was compared.", "r²SCAN can choose the wrong magnetic order, or give one to a crystal that really has none."], "caution": "Some of these results are doubtful; see the notes after them.", "structure": {"cell": {"a": 6.149, "b": 6.458, "c": 10.684, "beta": 124.81}, "sites": [["K", "2a", 0, 0, 0], ["K", "4e", 0.2281, 0.0594, 0.7474], ["Ag", "2d", 0.5, 0, 0.5], ["F", "4e", 0.1785, 0.1773, 0.4514], ["F", "4e", 0.2645, 0.7347, 0.4334], ["F", "4e", 0.3879, 0.0495, 0.2786]], "relaxed_in": "r²SCAN", "before_relaxation": {"source": "a calculated one from the Alexandria database", "space_group": "P2_1/c", "cell": {"a": 6.281, "b": 6.564, "c": 10.914, "beta": 124.88}, "sites": [["K", "2a", 0, 0, 0], ["K", "4e", 0.229, 0.056, 0.7461], ["Ag", "2d", 0.5, 0, 0.5], ["F", "4e", 0.1789, 0.1777, 0.4521], ["F", "4e", 0.2614, 0.7334, 0.4315], ["F", "4e", 0.3882, 0.0529, 0.2786]]}}, "values": {"formation_energy_eV_per_atom": -2.34, "energy_above_hull_meV_per_atom": 0, "cohesive_energy_eV_per_atom": 3.41, "band_gap_eV": 1.42, "gap_is_direct": false, "least_direct_gap_eV": 2.4, "density_g_per_cm3": 3.23, "volume_Å3_per_atom": 17.42, "magnetic_order": "ferromagnetic", "kind_of_order_is_decided_in_this_method": false, "net_moment_μB_per_formula_unit": 2.0, "dimensions_of_bonding": 3, "is_polar": false, "nearest_neighbours_Å": {"Ag–F": 2.08, "K–F": 2.54}, "neighbours": {"K1": "6 F (2 at 2.54, 2 at 2.56 and 2 at 2.60 Å) [KF₆ octahedron, angles 85 to 95°]", "K2": "8 F at 2.63 to 3.24 Å [1 more F at 3.70 Å]", "Ag": "6 F (4 at 2.08 and 2 at 2.09 Å) [AgF₆ octahedron]", "F1": "1 Ag at 2.08 Å and 4 K at 2.54 to 3.09 Å", "F2": "1 Ag at 2.09 Å and 4 K (3 at 2.60 to 2.83 and 1 at 3.24 Å)", "F3": "1 Ag at 2.08 Å and 3 K (1 at 2.56, 1 at 2.63 and 1 at 2.66 Å)"}, "shortest_distances_of_other_pairs_Å": {"K–K": 3.58, "K–Ag": 3.61}, "lowest_mixture_of_other_formulas": [{"formula": "KAgF4", "space_group": "I4/mcm", "share_of_atoms": 0.6, "formation_energy_eV_per_atom": -1.927, "structure_is_from": "the Materials Project"}, {"formula": "KF", "space_group": "Fm-3m", "share_of_atoms": 0.4, "formation_energy_eV_per_atom": -2.929, "structure_is_from": "the Materials Project"}], "energy_above_that_mixture_meV_per_atom": -13}, "notes_on_the_results": {"notes": ["DFT reaches this structure both by itself and after a learned potential has taken the relaxation's first steps. No distortion of lower symmetry was looked for, except any that an order of spins or orbitals brings, so the crystal may be unstable against one.", "Another state ties with parallel spins, which are shown by convention.", "The magnetic order is undecided, since the lowest states are too close to rank with confidence.", "The gap depends on the order: in r²SCAN and on the same k-points, another state, with opposed spins and no net moment, has a gap that is 0.11 eV wider.", "The band gap runs from the top of the valence bands at the zone-boundary point k = (0.5, 0, 0) in the majority spin to the bottom of the conduction bands at the zone-boundary point k = (0.5, 0.5, −0.5) in the other. The least direct gap within one spin lies at the zone-boundary point k = (0.5, 0.5, −0.5). Here k is in the reciprocal axes of the conventional cell.", "Without a U, the gap in r²SCAN of a compound with moments on an open d shell can be several times too narrow."]}, "run_times": {"relaxation_and_ground_state": ["The learned potential PET-MAD, first guess at the structure, which DFT may not use (20 atoms): 15 s on 4 vCPUs (AMD EPYC).", "r²SCAN single point, 11 runs (20 atoms): from 12 s (24 k-points, spin-polarised) to 41 s (108 k-points, spin-polarised) on 4 vCPUs, summing to 4.6 min.", "r²SCAN single point, 66 runs (spin-polarised): from 7 s (20 atoms, 36 k-points, light settings) to 57 s (40 atoms, 36 k-points, light settings) on 16 vCPUs, summing to 31 min.", "r²SCAN single point, 3 runs (spin-polarised): from 3 s (40 atoms, 54 k-points) to 4 s (20 atoms, 108 k-points) on one H100 GPU, summing to 11 s.", "r²SCAN relaxation, 2 runs (20 atoms, spin-polarised): 23 s (24 k-points, 5 steps) and 60 s (60 k-points, 12 steps) on 16 vCPUs (AMD EPYC).", "r²SCAN relaxation (20 atoms, 36 k-points, spin-polarised, 2 steps): 3 s on one H100 GPU.", "r²SCAN relaxation, 3 runs (spin-polarised, 4 steps): from 40 s (20 atoms, 36 k-points) to 51 s (40 atoms, 18 k-points) on 4 vCPUs (Intel Xeon 6975P-C), summing to 2.3 min.", "r²SCAN single point with band energies, 3 runs (20 atoms, 108 k-points, spin-polarised): from 83 s (bands at 50 k-points) to 2.1 min (bands at 84 k-points) on 4 vCPUs (Intel Xeon), summing to 5.3 min.", "Together these used 9.5 vCPU-hours and 14 s of an H100."]}}